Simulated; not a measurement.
{"formula": "KTeO2F", "space_group": "P2_1/c", "property": "effective masses", "method": {"name": "r²SCAN without spin–orbit coupling or phonons, as the bare bands' conductivity masses, averaged over each edge's carriers at 300 K", "program": "The DFT code and BoltzTraP2 26.3.1"}, "notes": ["A carrier's mass is the harmonic mean over directions.", "The distance to the next band is the least at one k-point, among the states within 0.1 eV of the edge.", "A density-of-states mass gives the effective density of states at 300 K, and can lie under the conductivity mass where a band isn't parabolic.", "Spin–orbit coupling on its heavy atoms can change the masses markedly.", "Coordinates of k are in the reciprocal axes of the conventional cell.", "The remaining notes are on the crystal's structure and ground state.", "The gap in r²SCAN is typically 20 to 30% too narrow, by our tests."], "caution": "Some of these results are doubtful; see the notes after them.", "structure": {"cell": {"a": 6.195, "b": 15.024, "c": 12.97, "beta": 114.47}, "sites": [["K", "4e", 0.1599, 0.1844, 0.3687], ["K", "4e", 0.2041, 0.6833, 0.4849], ["K", "4e", 0.3375, 0.0721, 0.1003], ["Te", "4e", 0.0802, 0.0533, 0.7811], ["Te", "4e", 0.319, 0.539, 0.0915], ["Te", "4e", 0.4371, 0.1846, 0.6995], ["O", "4e", 0.1557, 0.523, 0.3997], ["O", "4e", 0.1843, 0.2454, 0.1801], ["O", "4e", 0.1815, 0.548, 0.198], ["O", "4e", 0.2728, 0.098, 0.5838], ["O", "4e", 0.3658, 0.0328, 0.3154], ["O", "4e", 0.39, 0.106, 0.821], ["F", "4e", 0.0292, 0.1494, 0.8887], ["F", "4e", 0.3397, 0.6777, 0.1124], ["F", "4e", 0.4677, 0.2429, 0.0671]], "relaxed_in": "r²SCAN", "starting_structure": "a calculated one from the Materials Project"}, "values": {"electron_mass_mₑ": 5.2, "electron_masses_by_direction_mₑ": {"at 2° from a": 2.7, "along b": 6.7, "at 2° from the normal to the ab plane": 17}, "electron_density_of_states_mass_mₑ": 7.0, "effective_density_of_conduction_states_at_300_K_per_cm3": 4.6e+20, "conduction_bottom_at": "near k = (0.26, 0, 0.17)", "distance_to_the_next_conduction_band_eV": 0.0, "hole_mass_mₑ": 20, "hole_masses_by_direction_mₑ": {"at 2° from the normal to the bc plane": 16, "along b": 17, "at 2° from c": 31}, "hole_density_of_states_mass_mₑ": 13, "effective_density_of_valence_states_at_300_K_per_cm3": 1.2e+21, "valence_top_at": "near k = (0.38, 0, −0.11)", "distance_to_the_next_valence_band_eV": 0.0}, "ground_state": {"method": "r²SCAN", "program": "dft", "energy_above_hull_meV_per_atom": 0, "magnetic_order": "none"}, "notes_on_the_results": {"notes": ["The valence band comes within 0.02 eV of its top at a point near k = (0.26, 0, 0.17) too."], "on_the_method": {"known_error": "We have no test on bands as narrow as its electrons' and holes', whose masses depend strongly on the functional, and whose real carriers often hop as small polarons."}}, "run_times": {"this_property": ["r²SCAN single point with band energies, 6 runs (60 atoms, 8 k-points): from 32 s (bands at 2 k-points) to 5.8 min (bands at 320 k-points) on 16 vCPUs (Intel Xeon), summing to 20 min.", "BoltzTraP2, band interpolation and Boltzmann transport (60 atoms, 16 bands, 366 irreducible k-points): 4 s on 4 vCPUs (Intel Xeon).", "Together these used 5.2 vCPU-hours."]}}